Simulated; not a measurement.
{"title": "HCl splitting its H–Cl bond, from starts over GaCl₂ and O, on bare amorphous InGaZnO₄ (after 2 HCl)", "sort": "a cation's further halogenation", "process": "chemical etching, by neutral molecules or atoms in a vacuum, with no ions, light or solvent", "equation": "*GaCl₂ + *O + HCl(g) → *GaCl₂–Cl + *O–H", "notation": "A star marks an atom that is bound to the rest of the solid, a dot a dangling bond, and (g) one molecule or atom in the gas. A cation is written with every halogen that touches it, shared ones included, and without its other anions, so that isn't its valence.", "surface": "bare amorphous InGaZnO₄. The surface had already been through *Ga + *O + HCl(g) → *Ga–Cl + *O–H. Then came *GaCl + *O + HCl(g) → *GaCl–Cl + *O–H. Each earlier step gave the lowest such product that a search found, whatever its barrier. A freer search of one of those steps ended with another bond broken, and the search for this step didn't start from that form, whatever its energy.", "molecules": ["HCl, hydrogen chloride"], "series": [{"series": "A molecule parts over two of the surface's atoms (the etchant: HCl; the proton's relay: none; the earlier steps: 2 × HCl on one cation; the atoms to which its halves are drawn: a cation and O)", "what_changes": "the surface and its site", "here": "bare amorphous InGaZnO₄; Ga and O"}, {"series": "A molecule parts over two of the surface's atoms (the etchant: HCl; the proton's relay: none; the surface: bare amorphous InGaZnO₄; the atoms to which its halves are drawn: Ga and O; the earlier steps' gas: HCl)", "what_changes": "the number of earlier steps on that atom", "here": "2"}, {"series": "A molecule parts over two of the surface's atoms (the etchant: HX; the proton's relay: none; the surface: bare amorphous InGaZnO₄; the earlier steps: 2 × HX on one Ga; the atoms to which its halves are drawn: Ga and O)", "what_changes": "the halogen X", "here": "Cl"}], "method": {"slab": "The slab was cut from a glass that the learned potential PET-MAD-S 1.6 quenched from the melt, and that r²SCAN+rVV10 relaxed to zero stress. Its lower part is held, and carries three split water molecules. That potential placed the water, and annealed the slab, and r²SCAN+rVV10 then chose among several forms. For this record DFT relaxed all but the 49 held atoms of the slab's 97 (Ga₁₂In₁₂Zn₁₂H₈O₅₁Cl₂), in a periodic cell of 10.83 by 10.76 Å at 88° (1.16 nm²) that is 27.5 Å high.", "dft": "Plane-wave PAW DFT, with a cutoff of 540 eV (around which the plane waves fade out), the Γ point alone, Gaussian smearing of 0.01 eV and a dipole correction. Each gas is one molecule in a box, at the same cutoff. Structures were converged on r²SCAN+rVV10's own forces, to 0.03 eV/Å unless a doubt says otherwise, by our optimiser, in which a learned potential only chooses the next point. Each energy is then a single point with a search for lower electronic states, magnetic ones included. The values in HSE06-D3(BJ), rev-vdW-DF2, RPBE and ωB97M-V are such single points on r²SCAN+rVV10's structures, and not those methods' own minima or saddles. RPBE has no dispersion term, so can put a state that dispersion binds, as it does a large adsorbed molecule, far too high.", "search": "Paths were searched with the potential PET-MAD (PET-MAD-S 1.6, learned from r²SCAN without spin), with D3(BJ) added. From 3 choices of reacting atoms it relaxed 137 poses with the bonds half made, tried to climb from 25 of them to saddles, and drove the bonds from 26 other starts, and found 10 paths, repeats included. The choices were of these sorts: over two bonded atoms; over two atoms that aren't bonded. 2 of the lowest paths were then tried in DFT. The record gives one that runs downhill from the gas if there is one, and otherwise the lowest, preferring those without side reactions. Each saddle has a negative curvature in DFT, and was followed down on both sides. A lower path, or another reaction altogether, may exist. Any barrier between the gas and the path's start wasn't searched for in DFT. Beside those counts, a second search from 36 new starts, with another learned potential, offered DFT no further path.", "zero_point_terms": "They are harmonic, from the vibrations of 13 atoms at and around the reacting bonds, with all the others held.", "warnings": "The optimiser's points go through the program's interface for dynamics, which can warn of a trajectory's energy whenever the search jumps to an unrelated structure. A real change of electronic state at a given structure shows against its single point, and is then listed as a doubt."}, "known_errors": ["This sort of step hasn't been checked against measurements. Where 17 saddles from the same search were set against experiments, mostly for small molecules on silicon and metals, r²SCAN+rVV10's energy from the gas was off by 0.38 eV on average (70% of their mean size), and too low in 16.", "In a random 44 steps with a whole barrier, a harder search from another seed moved that by a mean 0.04 eV (3%), and lowered no highest saddle by over 0.05 eV, but in two it found only a barrier 0.3 or 0.5 eV (5 or 48%) higher. Of eight with a partial or stray path, it lowered one by 1.05 eV (75% of those barriers' mean). Of 11 with no barrier, it gave a saddle in one. ", "Energies are electronic ones, extrapolated to no smearing, with no zero-point, thermal or entropy terms and no spin–orbit coupling. They hold for this slab and coverage, and the slab's size wasn't varied for this case.", "A surface that earlier steps prepared may not be in its lowest form. "], "doubts": ["This is one patch of 1.2 nm² of one glass, whose sites differ from each other and from other patches'."], "reacting_bonds": {"mechanism_searched": "The molecule's Cl goes to Ga. Its H is drawn towards O, but may end elsewhere.", "site_and_mechanism": "over two atoms that aren't bonded", "bonds_to_form": ["Ga83–Cl98"], "bonds_to_break": ["Cl98–H99"], "pairs_that_the_search_drew_together": ["O61–H99"]}, "outcome": "No stable product was found. The atoms had to be dragged into the product's bonding, and fell out of it when they were let go. Any saddle among the states only leads to an intermediate on the way.", "values": [{"quantity": "barrier", "definition": "The step has no stable product, and so no barrier.", "eV": null}, {"quantity": "adsorption energy", "definition": "The energy of the adsorbed complex less that of the reactants apart. It's negative where the gas binds, before it reacts. Only places near the reacting sites were searched.", "eV": {"HSE06-D3(BJ)": -0.82, "rev-vdW-DF2": -0.73, "RPBE": -0.32, "ωB97M-V": -0.72}, "zero_point_term_to_add_eV": {"r²SCAN+rVV10": 0.05}}], "notes": ["No rate is given, since the barrier or the vibrations that were calculated don't support one."], "states": {"about": "All of these are r²SCAN+rVV10's, unless a key names another method. An atom's number is its place in the cell, and a bonded neighbour is any atom within about 1.3 times the sum of the covalent radii, which at a saddle can be a mere contact. Energies count from the surface before the step, with any arriving gas far away. An imaginary wavenumber is from DFT's curvature along a direction that the optimiser's model gave, so its size is a lower limit. Stiff vibrations are the harmonic ones above 1300 cm⁻¹, of the atoms around the reacting bonds alone. A slab's gap and edges are those of the whole thin slab at its k-points, surface states and underside included, so they aren't the material's own. Where a molecule has no bound empty level, its LUMO is a state of its box. The dipole is the whole cell's, and is positive where its positive end is on top.", "in_order": [{"state": "the surface before the step", "is": "a minimum", "stiff_vibrations_per_cm": [3824], "bonded_neighbours_Å": {"O61": "Zn73 1.82, Zn75 1.86, Zn60 1.91", "Ga83": "O78 1.91, O67 1.92, O66 2.09, Cl96 2.20, Cl94 2.32"}, "bader_charges_e": {"O61": -1.22, "Ga83": 1.84}, "gap_eV": {"r²SCAN+rVV10": 1.92, "HSE06-D3(BJ)": 3.04}, "band_edges_from_the_vacuum_eV": {"r²SCAN+rVV10": {"highest_filled": -6.85, "lowest_empty": -4.93}, "HSE06-D3(BJ)": {"highest_filled": -7.68, "lowest_empty": -4.64}}, "dipole_e_Å": -0.99}, {"state": "the arriving gas", "is": "a molecule of HCl", "lengths_Å": {"Cl98–H99": 1.28}, "stiff_vibrations_per_cm": [2974], "bonded_neighbours_Å": {"Cl98": "H99 1.28", "H99": "Cl98 1.28"}, "bader_charges_e": {"Cl98": -0.29, "H99": 0.29}, "homo_lumo_gap_eV": {"r²SCAN+rVV10": 7.77, "HSE06-D3(BJ)": 8.29}}, {"state": "the adsorbed complex", "is": "a minimum off the path, the lowest that was found with the gas whole, which may lie at another site", "lengths_Å": {"Cl98–H99": 1.36, "Cl98–Zn62": 2.41, "H99–Cl96": 1.92}, "stiff_vibrations_per_cm": [1946, 3815], "bonded_neighbours_Å": {"Zn62": "O74 1.89, O71 1.93, O80 1.95, Cl98 2.41", "Cl96": "Ga83 2.25", "Cl98": "H99 1.36, Zn62 2.41", "H99": "Cl98 1.36"}, "bader_charges_e": {"Zn62": 1.31, "Cl96": -0.58, "Cl98": -0.4, "H99": 0.4, "sum over the atoms from the gas": 0.0}, "gap_eV": {"r²SCAN+rVV10": 1.95, "HSE06-D3(BJ)": 3.08}, "other_bonds_since_the_reactants": "Zn62–Cl98 formed"}, {"state": "the path's start", "is": "a minimum", "energy_eV": -0.56, "lengths_Å": {"Ga83–Cl98": 5.6, "Cl98–H99": 1.31, "O61–H99": 3.18}, "other_bonds_since_the_reactants": "In63–Cl98 and O71–Ga83 formed, and Ga83–Cl94 parted"}, {"state": "the saddle", "is": "a saddle", "energy_eV": -0.52, "lengths_Å": {"Ga83–Cl98": 5.65, "Cl98–H99": 1.3, "O61–H99": 2.33}, "angles_deg": {"H99–Cl98–Ga83": 17}, "imaginary_wavenumber_per_cm": 74, "stiff_vibrations_per_cm": [2692, 3697], "bonded_neighbours_Å": {"O61": "Zn73 1.82, Zn75 1.88, Zn60 1.95", "Ga83": "O78 1.84, O67 1.96, O66 2.03, O71 2.04, Cl96 2.22", "Cl98": "H99 1.30", "H99": "Cl98 1.30"}, "bader_charges_e": {"O61": -1.22, "Ga83": 1.89, "Cl98": -0.36, "H99": 0.36, "sum over the atoms from the gas": 0.0}, "gap_eV": {"r²SCAN+rVV10": 1.7, "HSE06-D3(BJ)": 2.75}, "dipole_e_Å": -1.11, "other_bonds_since_the_reactants": "O71–Ga83 formed, and Ga83–Cl94 parted"}, {"state": "intermediate 1", "is": "a minimum", "energy_eV": -2.87, "lengths_Å": {"Ga83–Cl98": 4.26, "Cl98–H99": 3.88, "O61–H99": 0.97}, "stiff_vibrations_per_cm": [3647, 3674], "bonded_neighbours_Å": {"O61": "H99 0.97, Zn75 1.95, Zn73 1.99, Zn60 2.26", "Ga83": "O78 1.85, O67 1.97, O71 2.00, O66 2.00, Cl96 2.24", "Cl98": "Zn62 2.27, Zn73 2.35", "H99": "O61 0.97"}, "bader_charges_e": {"O61": -1.25, "Ga83": 1.91, "Cl98": -0.61, "H99": 0.61, "sum over the atoms from the gas": 0.0}, "gap_eV": {"r²SCAN+rVV10": 1.79, "HSE06-D3(BJ)": 2.85}, "dipole_e_Å": -1.19, "other_bonds_since_the_reactants": "Zn62–Cl98, O71–Ga83 and Zn73–Cl98 formed, and Ga83–Cl94 parted"}, {"state": "the path's end", "is": "no minimum, but the point to which the atoms were dragged", "energy_eV": -2.44, "lengths_Å": {"Ga83–Cl98": 2.71, "Cl98–H99": 4.74, "O61–H99": 0.96}, "other_bonds_since_the_reactants": "Zn62–Cl98, O71–Ga83 and Zn73–Cl98 formed, and Zn60–O61 and Ga83–Cl94 parted"}]}, "structures": {"about": "Positions in Å of the reacting groups and the atoms that hold them, with the vacuum along +z. The minima and saddles are r²SCAN+rVV10's. The slab is periodic in its plane, so two bonded atoms may be printed a cell apart.", "the path's start": "Zn60 3.93 7.79 14.68; O61 2.47 8.68 15.60; In63 2.20 13.63 16.41; O66 7.36 7.56 17.11; O67 8.12 7.97 14.76; O71 7.43 10.63 15.36; Zn73 0.80 8.01 15.80; Zn75 2.01 10.38 14.97; O78 5.70 8.49 14.14; Ga83 6.62 8.80 15.70; Cl96 5.27 9.80 17.19; Cl98 2.32 11.37 18.20; H99 3.42 10.86 17.71", "the saddle": "Zn60 3.92 7.80 14.69; O61 2.47 8.70 15.63; In63 2.20 13.67 16.36; O66 7.33 7.53 17.10; O67 8.13 7.99 14.76; O71 7.44 10.64 15.34; Zn73 0.80 8.03 15.83; Zn75 1.99 10.38 14.95; O78 5.70 8.47 14.14; Ga83 6.61 8.81 15.70; Cl96 5.24 9.83 17.12; Cl98 1.89 10.79 18.07; H99 2.78 10.00 17.54"}, "run_times": ["search for the lowest product with the learned potential PET-MAD and D3(BJ), 4 runs (95 to 99 atoms): 260 to 663 s each on 16 vCPUs (AMD EPYC, Intel Xeon).", "r²SCAN+rVV10 relaxation, with the learned potential PET-MAD choosing the steps, 15 runs (93 to 99 atoms): 34 to 132 s each on 16 vCPUs (AMD EPYC, Intel Xeon, Intel Xeon 6975P-C).", "r²SCAN+rVV10 single point, with a search for lower electronic states, 19 runs (93 to 99 atoms): 42 to 231 s each on 16 vCPUs (AMD EPYC, Intel Xeon, Intel Xeon 6975P-C).", "r²SCAN+rVV10 relaxation of a molecule in the DFT code, with the learned potential PET-MAD choosing the steps (2 atoms): 11 s on 8 vCPUs (AMD EPYC).", "r²SCAN+rVV10 single point of a molecule in the DFT code, with a search for lower electronic states (2 atoms): 15 s on 8 vCPUs (AMD EPYC).", "relaxations with the learned potential PET-MAD and D3(BJ) (97 atoms): 137 s on 8 vCPUs (Intel Xeon).", "search for the step's paths with the learned potential PET-MAD and D3(BJ) (99 atoms): 6,996 s on 16 vCPUs (AMD EPYC).", "starts for a second search with the learned potential PET-MAD and D3(BJ) (99 atoms): 244 s on 8 vCPUs (Intel Xeon).", "searches for saddles and their ends with a learned potential, and not DFT (99 atoms): 123 s on one shared H100.", "r²SCAN+rVV10 search for saddles and their ends in the DFT code, with the learned potential PET-MAD choosing the steps (99 atoms): 1,684 s on 16 vCPUs (AMD EPYC).", "rev-vdW-DF2 single point of a molecule in the DFT code, with a search for lower electronic states (2 atoms): 12 s on 8 vCPUs (AMD EPYC).", "RPBE single point of a molecule in the DFT code, with a search for lower electronic states (2 atoms): 6 s on 8 vCPUs (AMD EPYC).", "HSE06-D3(BJ) single point of a molecule in the DFT code, with a search for lower electronic states (2 atoms): 14 s on 8 vCPUs (AMD EPYC).", "ωB97M-V single point of a molecule in the DFT code, with a search for lower electronic states (2 atoms): 33 s on 8 vCPUs (AMD EPYC).", "rev-vdW-DF2 single point, with a search for lower electronic states (97 atoms): 41 s on 16 vCPUs (AMD EPYC).", "RPBE single point, with a search for lower electronic states (97 atoms): 66 s on 16 vCPUs (Intel Xeon).", "HSE06-D3(BJ) single point, with a search for lower electronic states (97 atoms): 362 s on 16 vCPUs (AMD EPYC 9755).", "ωB97M-V single point, with a search for lower electronic states (97 atoms): 697 s on 16 vCPUs (Intel Xeon 6975P-C).", "rev-vdW-DF2 single points on 3 structures in the DFT code, with a search for lower electronic states (99 atoms): 270 s on 16 vCPUs (Intel Xeon).", "RPBE single points on 3 structures in the DFT code, with a search for lower electronic states (99 atoms): 114 s on 16 vCPUs (AMD EPYC).", "HSE06-D3(BJ) single points on 3 structures in the DFT code, with a search for lower electronic states (99 atoms): 1,032 s on 16 vCPUs (AMD EPYC 9755).", "ωB97M-V single points on 3 structures in the DFT code, with a search for lower electronic states (99 atoms): 1,697 s on 16 vCPUs (AMD EPYC).", "r²SCAN+rVV10 force constants by finite differences in the DFT code, 4 runs (97 to 99 atoms): 491 to 931 s each on 16 vCPUs (AMD EPYC, Intel Xeon).", "r²SCAN+rVV10 force constants by finite differences in the DFT code (2 atoms): 27 s on 8 vCPUs (AMD EPYC)."]}